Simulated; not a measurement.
{"formula": "CrSnS2", "space_group": "Cm", "property": "band gap", "method": {"name": "HSE06, without phonons or spin–orbit coupling", "program": "dft", "known_error": "In our tests HSE06 left no gap in two magnets that are measured to have one of about 1 eV or more."}, "notes": ["The calculation keeps the crystal's symmetry, so it could miss a gap that needs orbitals or charges to order, or atoms to pair.", "The remaining notes are on the crystal's structure and ground state.", "Without a U, r²SCAN+rVV10 can turn an insulating sulfide or selenide with moments into a metal, as r²SCAN did GaV₄S₈ in our tests, though most such metals had no gap in HSE06 either.", "r²SCAN+rVV10 can give a metal moments that are too large, or that the real one lacks, and can choose the wrong order."], "caution": "The crystal's structure or ground state is in some doubt; see the notes after the results.", "structure": {"cell": {"a": 5.873, "b": 3.452, "c": 8.005, "beta": 96.5}, "sites": [["Cr", "2a", 0, 0, 0], ["Sn", "2a", 0.2603, 0, 0.5018], ["S", "2a", 0.3103, 0, 0.8327], ["S", "2a", 0.6916, 0, 0.1666]], "relaxed_in": "r²SCAN+rVV10", "starting_structure": "a calculated one from the Alexandria database"}, "values": {"band_gap_eV": 0.0}, "ground_state": {"method": "r²SCAN+rVV10", "program": "dft", "energy_above_hull_meV_per_atom": 59, "band_gap_eV": 0.0, "band_gap_with_spin_orbit_eV": 0.0, "magnetic_order": "antiferromagnetic"}, "notes_on_the_results": {"notes": ["The remaining notes are on the crystal's structure and ground state.", "Another structure of this formula, one from Alexandria in space group R-3m, lies 25 meV per atom below the crystal.", "In its magnetic order, a distortion shifts atoms by up to 0.04 Å, which is averaged out in the structure that is given."]}, "run_times": {"this_property": ["HSE06 single point with band energies (16 atoms, 48 k-points, bands at 8 k-points, spin-polarised): 2.5 min on 16 vCPUs (Intel Xeon).", "HSE06 single point with band energies (16 atoms, 48 k-points, bands at 8 k-points, spin-polarised): 2.0 min on 32 vCPUs (Intel Xeon).", "PBEsol+U single point, 6 runs (16 atoms, 15 k-points, spin-polarised): 12 to 17 s each on 4 vCPUs (Intel Xeon), summing to 89 s.", "PBEsol+U search for the lowest filling of the orbitals (16 atoms, 15 k-points, spin-polarised, light settings): 13 s on 4 vCPUs (Intel Xeon).", "Together these used 1.9 vCPU-hours."]}}